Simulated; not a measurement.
{"formula": "La2RhB10", "space_group": "Pbam", "property": "electric field gradients and quadrupole couplings", "method": {"name": "r²SCAN", "program": "dft", "known_error": "In our tests on 74 crystals, 83 quadrupole couplings of various elements lay typically 10% from the measured ones, and within 25% four times in five, though small ones can be far off."}, "notes": ["The gradients are for atoms at rest. Vzz is the tensor's principal value of largest size. A coupling is the size of eQVzz/h, for the isotope's tabulated quadrupole moment Q (Stone, IAEA, INDC(NDS)-0833, 2021). A site's number counts its element's sites in the structure's order."], "caution": "Some of these results are doubtful; see the notes after them.", "structure": {"cell": {"a": 5.774, "b": 11.515, "c": 4.241}, "sites": [["La", "4g", 0.2072, 0.3655, 0], ["Rh", "2b", 0, 0, 0.5], ["B", "4h", 0.0561, 0.1923, 0.5], ["B", "4h", 0.1197, 0.5436, 0.5], ["B", "4h", 0.139, 0.6969, 0.5], ["B", "8i", 0.2168, 0.1175, 0.2009]], "relaxed_in": "r²SCAN", "starting_structure": "a guess, made by putting other elements into another crystal's structure, and relaxing or resizing it with learned potentials"}, "values": {"sites": {"La": {"Vzz_1e21_V_per_m2": 5.44, "asymmetry": 0.12, "isotope": "139La", "quadrupole_coupling_size_MHz": 27.1, "highest_NQR_line_MHz": 5.8}, "Rh": {"Vzz_1e21_V_per_m2": -1.61, "asymmetry": 0.44}, "B1": {"Vzz_1e21_V_per_m2": -0.95, "asymmetry": 0.05, "Vzz_axis": "towards a neighbouring B", "isotope": "11B", "quadrupole_coupling_size_MHz": 0.936, "highest_NQR_line_MHz": 0.468}, "B2": {"Vzz_1e21_V_per_m2": -0.96, "asymmetry": 0.13, "Vzz_axis": "towards a neighbouring B", "isotope": "11B", "quadrupole_coupling_size_MHz": 0.937, "highest_NQR_line_MHz": 0.47}, "B3": {"Vzz_1e21_V_per_m2": -0.93, "asymmetry": 0.02, "Vzz_axis": "towards a neighbouring B", "isotope": "11B", "quadrupole_coupling_size_MHz": 0.91, "highest_NQR_line_MHz": 0.455}, "B4": {"Vzz_1e21_V_per_m2": -0.94, "asymmetry": 0.13, "Vzz_axis": "along c (towards a neighbouring B)", "isotope": "11B", "quadrupole_coupling_size_MHz": 0.921, "highest_NQR_line_MHz": 0.462}}}, "ground_state": {"method": "r²SCAN", "program": "dft", "energy_above_hull_meV_per_atom": 0, "magnetic_order": "none"}, "notes_on_the_results": {"notes": ["By Löwdin's projections, B1's p orbital along the axis of Vzz holds 0.90 electrons, and the two across it 0.81 each on average; B2's p orbital along the axis of Vzz holds 0.89 electrons, and the two across it 0.81 each on average; B4's p orbital along the axis of Vzz holds 0.90 electrons, and the two across it 0.81 each on average. These counts move charge from anions to cations, so they compare only between sites with like neighbours, and to about 0.03 electron. In our tests an imbalance of under 0.2 electron followed the gradient poorly.", "At La and Rh, a coarser mesh of k-points may change the gradient by up to a quarter, or by 0.04 × 10²¹ V/m² where it is small."]}, "run_times": {"this_property": ["r²SCAN single point with electric field gradients, 2 runs (26 atoms): 11 s (378 k-points) and 11 s (180 k-points) on 16 vCPUs (AMD EPYC).", "r²SCAN single point (26 atoms, 288 k-points): 20 s on 16 vCPUs (AMD EPYC).", "Together these used 11 vCPU-minutes."]}}